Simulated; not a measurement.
{"formula": "K2LiF4", "space_group": "C2/m", "property": "band gap", "method": {"name": "HSE06, without phonons or spin–orbit coupling", "program": "The DFT code, with its own PAW data", "known_error": "We have no test on such magnets, and in our tests on 44 magnetic insulators of 3d metals HSE06 missed the measured gap by 0.7 eV on average."}, "notes": ["The remaining notes are on the crystal's structure and ground state.", "r²SCAN can give a metal moments that are too large, or that the real one lacks, and can choose the wrong order."], "caution": "The crystal's structure or ground state is in some doubt; see the notes after the results.", "values": {"band_gap_eV": 0.11, "gap_type": null, "least_direct_gap_eV": null, "sizes_of_the_largest_moments_within_atomic_spheres_μB": {"F": 0.41}}, "structure": {"cell": {"a": 5.659, "b": 5.299, "c": 7.12, "beta": 109.43}, "sites": [["K", "4i", 0.3674, 0, 0.7148], ["Li", "2a", 0, 0, 0], ["F", "4e", 0.25, 0.25, 0], ["F", "4i", 0.1541, 0, 0.3202]], "relaxed_in": "r²SCAN", "starting_structure": "a calculated one from the Alexandria database"}, "ground_state": {"method": "r²SCAN", "program": "dft", "energy_above_hull_meV_per_atom": 64, "band_gap_eV": 0.0, "magnetic_order": "ferromagnetic", "kind_of_order_is_decided_in_this_method": false}, "notes_on_the_results": {"notes": ["By itself the majority spin has a gap of 9.63 eV, and the minority spin one of 0.11.", "The band edges were sought over the whole zone, but the least direct gap wasn't.", "HSE06's state is the lowest that the DFT code found in a search among other orbitals, spin states and valences, in the ground state's cell and magnetic order.", "It lies 4.4 meV per atom below the state that HSE06 reaches without a search, which has no gap.", "Atoms of F whose moments are alike in size in r²SCAN, at about 0.28 μB, have from 0.23 to 0.41 μB in it.", "Its electrons have less symmetry than the structure, which wasn't relaxed in that state.", "A distortion would probably widen the gap.", "The search can miss a lower state, and doesn't try orders of the charges or orbitals that need a larger cell.", "The gap is from a k-mesh of 144 points, and is 1% narrower on one of 352.", "The remaining notes are on the crystal's structure and ground state.", "The crystal's relaxation began in space group I4/mmm with 7 atoms in the primitive cell, and didn't keep that symmetry.", "The magnetic order is undecided, since the lowest states are too close to rank with confidence.", "The crystal's carriers and moments are those of holes in its anions' p bands. A functional without exact exchange spreads such holes too far, and so can a hybrid on the same symmetric structure. A real crystal would probably trap them, on single anions or in bonds between two, and not be a magnetic metal."]}, "run_times": {"this_property": ["HSE06 single point (7 atoms, 144 k-points, spin-polarised): 29 s on 16 vCPUs (Intel Xeon).", "HSE06 search for a lower state of the electrons (7 atoms, 144 k-points, spin-polarised): 3.0 min on 16 vCPUs (Intel Xeon).", "HSE06 single point with a search for the band edges (7 atoms, 144 k-points, spin-polarised): 24 s on 16 vCPUs (Intel Xeon).", "HSE06 single point with a search for the band edges, on a denser k-mesh (7 atoms, 352 k-points, spin-polarised): 68 s on 16 vCPUs (Intel Xeon).", "Together these used 81 vCPU-minutes."]}}